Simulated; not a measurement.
{"formula": "TlAgCd2F8", "space_group": "Pmmm", "property": "relaxed structure and formation energy", "method": {"name": "r²SCAN", "program": "our DFT code", "known_error": "On oxides and halides in our tests, it missed measured formation enthalpies by 0.07 eV per atom and volumes by 1% on average. Its competing phases and elements may have used any of our builds. Put on one zero, their energies agreed within 0.13 meV per atom in nine of ten, but about one magnetic run in fifty ended in another state."}, "notes": ["A learned potential took the relaxation's first steps, and DFT finished it. No distortion of lower symmetry was looked for, except any that an order of spins or orbitals brings, so the crystal may be unstable against one.", "The values with spin–orbit coupling rest on a further run, with no atom moved. All the others leave it out. In our tests on six compounds, our DFT code and VASP differed by 0.01 eV per atom on average in the coupling's effect on the formation energy.", "The hull is built from a list of measured and predicted phases of these elements, in the same method. Most of those were relaxed by a learned potential and then loosely by DFT, which in a few left the potential's cell as it was.", "In our tests the cohesive energies of 22 transition metals missed by 0.4 eV per atom on average, and a compound carries its elements' errors in proportion.", "Without spin–orbit coupling, which lowers free atoms of Tl, Pb, Bi and Po, the cohesive energy is too high.", "A label such as F1 counts that element's sites, in the structure's order.", "The formation energy is relative to hcp Tl, fcc Ag, hcp Cd and F₂ molecules.", "Our list of phases has no other structure of this formula, so none was compared.", "r²SCAN puts Cu's and Ag's filled d levels too high, so such a compound's gap is typically 1 to 2 eV too narrow, and can close."], "caution": "Some of these results are doubtful; see the notes after them.", "structure": {"cell": {"a": 3.929, "b": 5.442, "c": 7.641}, "sites": [["Tl", "1a", 0, 0, 0], ["Ag", "1c", 0, 0, 0.5], ["Cd", "2t", 0.5, 0.5, 0.2594], ["F", "2o", 0.5, 0.2421, 0], ["F", "2p", 0.5, 0.2629, 0.5], ["F", "4u", 0, 0.2591, 0.2233]], "relaxed_in": "r²SCAN", "before_relaxation": {"source": "a calculated one from the Alexandria database", "space_group": "Pmmm", "cell": {"a": 3.984, "b": 5.536, "c": 7.819}, "sites": [["Tl", "1a", 0, 0, 0], ["Ag", "1c", 0, 0, 0.5], ["Cd", "2t", 0.5, 0.5, 0.2594], ["F", "2o", 0.5, 0.2424, 0], ["F", "2p", 0.5, 0.2614, 0.5], ["F", "4u", 0, 0.2585, 0.2242]]}}, "values": {"formation_energy_eV_per_atom": -2.091, "energy_above_hull_meV_per_atom": 30, "cohesive_energy_eV_per_atom": 3.27, "band_gap_eV": 0.0, "states_at_fermi_level_per_eV_per_atom": 0.11, "unenhanced_sommerfeld_coefficient_mJ_per_K2_per_mol_of_atoms": 0.26, "density_g_per_cm3": 7.0, "volume_Å3_per_atom": 13.61, "magnetic_order": "none", "formation_energy_with_spin_orbit_eV_per_atom": -2.076, "band_gap_with_spin_orbit_eV": 0.0, "states_at_fermi_level_with_spin_orbit_per_eV_per_atom": 0.13, "dimensions_of_bonding": 3, "is_polar": false, "nearest_neighbours_Å": {"Tl–F": 2.21, "Cd–F": 2.25, "Ag–F": 2.43}, "neighbours": {"Tl": "8 F (4 at 2.21 and 4 at 2.37 Å) [TlF₈ cube]", "Ag": "8 F (4 at 2.43 and 4 at 2.54 Å) [AgF₈ cube]", "Cd": "8 F (2 at 2.25, 4 at 2.38 and 2 at 2.43 Å) [CdF₈ cube]", "F1": "2 Tl at 2.37 Å and 2 Cd at 2.43 Å", "F2": "2 Cd at 2.25 Å and 2 Ag at 2.43 Å", "F3": "1 Tl at 2.21 Å, 2 Cd at 2.38 Å and 1 Ag at 2.54 Å"}, "shortest_distances_of_other_pairs_Å": {"Cd–Cd": 3.68, "Tl–Ag": 3.82, "Ag–Cd": 3.83, "Tl–Cd": 3.9, "Tl–Tl": 3.93, "Ag–Ag": 3.93}, "lowest_mixture_of_other_formulas": [{"formula": "CdF2", "space_group": "Fm-3m", "share_of_atoms": 0.5, "formation_energy_eV_per_atom": -2.495, "structure_is_from": "the Materials Project"}, {"formula": "TlAg2F5", "space_group": "Pnma", "share_of_atoms": 0.333, "formation_energy_eV_per_atom": -1.617, "structure_is_from": "Alexandria"}, {"formula": "TlF3", "space_group": "Pnma", "share_of_atoms": 0.167, "formation_energy_eV_per_atom": -2.006, "structure_is_from": "the Materials Project"}], "energy_above_that_mixture_meV_per_atom": 30}, "notes_on_the_results": {"notes": ["The states at the Fermi level are averaged over about 0.1 eV. Its bands overlap so little that this average may be what gives it most of them, so they and the Sommerfeld coefficient are only rough.", "Through its 8 F, Tl shares edges with 2 Tl, 2 Ag and 8 Cd. Through its 8 F, Ag shares edges with 2 Tl, 2 Ag and 8 Cd. Through its 8 F, Cd shares edges with 4 Tl, 4 Ag and 4 Cd.", "No lower state came from starting with parallel or opposed spins.", "It has no gap, as the valence and conduction bands overlap, by at least 0.05 eV.", "With spin–orbit coupling it has no gap, as the valence and conduction bands overlap by at least 0.03 eV. Without it there is none, as they overlap by at least 0.05 eV. The two overlaps come from different k-points, so a change in them needn't all be the coupling's."]}, "run_times": {"relaxation_and_ground_state": ["The learned potential PET-MAD, first guess at the structure, which DFT may not use (12 atoms): 8 s on 4 vCPUs (AMD EPYC).", "Our DFT code, r²SCAN single point, 9 runs: from 7 s (12 atoms, 120 k-points, light settings) to 39 s (12 atoms, 540 k-points) on 4 vCPUs (Intel Xeon), summing to 2.8 min.", "Our DFT code, r²SCAN single point, 3 runs (24 atoms, spin-polarised, light settings): from 7 s (60 k-points) to 10 s (63 k-points) on 16 vCPUs (Intel Xeon), summing to 25 s.", "Our DFT code, r²SCAN relaxation (12 atoms, 240 k-points, 6 steps): 12 s on 16 vCPUs (Intel Xeon).", "Our DFT code, r²SCAN single point with band energies, 2 runs (12 atoms, 280 k-points): 10 s (bands at 250 k-points) and 23 s (bands at 757 k-points) on 16 vCPUs (Intel Xeon).", "Our DFT code, r²SCAN single point with band energies, 2 runs (12 atoms, 280 k-points): 17 s (bands at 29 k-points) and 19 s (bands at 15 k-points) on 4 vCPUs (Intel Xeon).", "Our DFT code, r²SCAN single point with density of states (12 atoms, 108 k-points, 864-point k-mesh for the density of states): 11 s on 16 vCPUs (Intel Xeon).", "Our DFT code, r²SCAN+SOC single point with density of states (12 atoms, 108 k-points, 864-point k-mesh for the density of states): 94 s on 16 vCPUs (Intel Xeon).", "Our DFT code, r²SCAN+SOC single point with band energies (12 atoms, 108 k-points, bands at 16 k-points): 16 s on 16 vCPUs (Intel Xeon).", "Together these used 65 vCPU-minutes."]}}